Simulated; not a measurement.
{"series": "Core levels after adsorption of aromatic rings on amorphous SiO₂ with 4.1 OH per nm²", "what_changes": "the ring", "about": "These values are gathered from the members' own records, and the series may have further members that aren't given here. A pair of members is compared in the methods that have both. The methods disagree on it if two put it in opposite orders, each by more than any stated margin, and it's otherwise too close to tell if one is within that margin. Signs are counted likewise. A percentage is null where the mean size is within the margin. Agreement between methods doesn't show that they're right.", "quantities": [{"quantity": "N 1s binding energy from the clean face's vacuum level, in eV", "methods_and_checks": ["Plane-wave PAW DFT in VASP 6.6.1, as the difference of total energies with and without a core hole, corrected on a surface for the hole's periodic images. Each functional takes the same structure, which r²SCAN+rVV10 in our DFT code relaxed, mostly from a learned potential's proposal. Each element's binding energies are tied to one measured line, so the functionals' agreement on their size shows little, and it's their changes between members that test them. The runs have a frozen core, and on our test molecules r²SCAN's 2p shifts of Al, Si, P and S were on average 6 to 7% larger than all-electron PySCF's, by up to 0.6 eV, and some metals' were off by as large a share or more. A small shift whose initial- and final-state parts nearly cancel can be off by a larger one. A member with unlike atoms of an element gives the sort that its note names. Unless the quantity names an element, that atom can be of another element from one member to the next, as the one that binds comes first. Outside metals each face has its own zero, its vacuum level, so a change of binding energy between faces includes that of their potentials, and spectra wouldn't show it as it stands. Members can differ in their site and coverage, and their own records have the known errors."], "members": [{"member": "pyridine", "note": "1s of N in pyridine (which has no bond to the surface), bonded to 2 C; its sort is unchecked against measurements", "r²SCAN": 404.99, "HSE06": 405.02, "PBEsol": 405.04}, {"member": "pyrrole", "note": "1s of N in pyrrole (which has no bond to the surface), bonded to H and 2 C; its sort is unchecked against measurements", "r²SCAN": 405.57, "HSE06": 405.58, "PBEsol": 405.57}, {"member": "imidazole", "note": "1s of N in imidazole (which has no bond to the surface), bonded to H and 2 C; its sort is unchecked against measurements", "r²SCAN": 406.49, "HSE06": 406.51, "PBEsol": 406.48}, {"member": "triazole", "note": "1s of N in triazole (which has no bond to the surface), bonded to C and N; its sort is unchecked against measurements", "r²SCAN": 405.99, "HSE06": 406.04, "PBEsol": 406.07}, {"member": "benzotriazole", "note": "1s of N in benzotriazole (which has no bond to the surface), bonded to H, N and C; its sort is unchecked against measurements", "r²SCAN": 407.0, "HSE06": 407.06, "PBEsol": 406.99}], "agreement": {"margin": 0.1, "all methods": {"on_each_member's_sign": {"agree": 5, "disagree": 0}, "on_each_pair's_order": {"agree": 10, "disagree": 0}}, "HSE06 against r²SCAN": {"on_each_member's_sign": {"agree": 5, "disagree": 0}, "on_each_pair's_order": {"agree": 10, "disagree": 0}, "mean_difference": 0.034, "mean_absolute_difference_as_percent_of_the_mean_size": 0.0, "mean_absolute_difference_in_changes_between_members_as_percent_of_their_mean_size": 2.6}, "PBEsol against r²SCAN": {"on_each_member's_sign": {"agree": 5, "disagree": 0}, "on_each_pair's_order": {"agree": 10, "disagree": 0}, "mean_difference": 0.022, "mean_absolute_difference_as_percent_of_the_mean_size": 0.0, "mean_absolute_difference_in_changes_between_members_as_percent_of_their_mean_size": 4.9}}}, {"quantity": "shift of the named atom's line from the free molecule's, in eV", "methods_and_checks": ["Plane-wave PAW DFT in VASP 6.6.1, as the difference of total energies with and without a core hole, corrected on a surface for the hole's periodic images. Each functional takes the same structure, which r²SCAN+rVV10 in our DFT code relaxed, mostly from a learned potential's proposal. Each element's binding energies are tied to one measured line, so the functionals' agreement on their size shows little, and it's their changes between members that test them. The runs have a frozen core, and on our test molecules r²SCAN's 2p shifts of Al, Si, P and S were on average 6 to 7% larger than all-electron PySCF's, by up to 0.6 eV, and some metals' were off by as large a share or more. A small shift whose initial- and final-state parts nearly cancel can be off by a larger one. A member with unlike atoms of an element gives the sort that its note names. Unless the quantity names an element, that atom can be of another element from one member to the next, as the one that binds comes first. Outside metals each face has its own zero, its vacuum level, so a change of binding energy between faces includes that of their potentials, and spectra wouldn't show it as it stands. Members can differ in their site and coverage, and their own records have the known errors."], "members": [{"member": "pyridine", "note": "1s of N in pyridine (which has no bond to the surface), bonded to 2 C; counted from free pyridine's N bonded to 2 C; its sort is unchecked against measurements", "r²SCAN": 0.41, "HSE06": 0.4, "PBEsol": 0.36}, {"member": "pyrrole", "note": "1s of N in pyrrole (which has no bond to the surface), bonded to H and 2 C; counted from free pyrrole's N bonded to H and 2 C; its sort is unchecked against measurements", "r²SCAN": -0.6, "HSE06": -0.6, "PBEsol": -0.67}, {"member": "imidazole", "note": "1s of N in imidazole (which has no bond to the surface), bonded to H and 2 C; counted from free imidazole's N bonded to H and 2 C; its sort is unchecked against measurements", "r²SCAN": -0.25, "HSE06": -0.25, "PBEsol": -0.32}, {"member": "triazole", "note": "1s of N in triazole (which has no bond to the surface), bonded to C and N; counted from free triazole's N bonded to C and N; its sort is unchecked against measurements", "r²SCAN": 0.2, "HSE06": 0.16, "PBEsol": 0.16}, {"member": "benzotriazole", "note": "1s of N in benzotriazole (which has no bond to the surface), bonded to H, N and C; counted from free benzotriazole's N bonded to H, C and N; its sort is unchecked against measurements", "r²SCAN": 0.08, "HSE06": 0.09, "PBEsol": 0.01}], "agreement": {"margin": 0.1, "all methods": {"on_each_member's_sign": {"agree": 4, "disagree": 0, "too_close_to_tell": 1}, "on_each_pair's_order": {"agree": 9, "disagree": 0, "too_close_to_tell": 1}}, "HSE06 against r²SCAN": {"on_each_member's_sign": {"agree": 4, "disagree": 0, "too_close_to_tell": 1}, "on_each_pair's_order": {"agree": 9, "disagree": 0, "too_close_to_tell": 1}, "mean_difference": -0.008, "mean_absolute_difference_as_percent_of_the_mean_size": 3.9, "mean_absolute_difference_in_changes_between_members_as_percent_of_their_mean_size": 4.5}, "PBEsol against r²SCAN": {"on_each_member's_sign": {"agree": 4, "disagree": 0, "too_close_to_tell": 1}, "on_each_pair's_order": {"agree": 10, "disagree": 0}, "mean_difference": -0.06, "mean_absolute_difference_as_percent_of_the_mean_size": 19.5, "mean_absolute_difference_in_changes_between_members_as_percent_of_their_mean_size": 3.2}}}, {"quantity": "C 1s binding energy from the clean face's vacuum level, in eV", "methods_and_checks": ["Plane-wave PAW DFT in VASP 6.6.1, as the difference of total energies with and without a core hole, corrected on a surface for the hole's periodic images. Each functional takes the same structure, which r²SCAN+rVV10 in our DFT code relaxed, mostly from a learned potential's proposal. Each element's binding energies are tied to one measured line, so the functionals' agreement on their size shows little, and it's their changes between members that test them. The runs have a frozen core, and on our test molecules r²SCAN's 2p shifts of Al, Si, P and S were on average 6 to 7% larger than all-electron PySCF's, by up to 0.6 eV, and some metals' were off by as large a share or more. A small shift whose initial- and final-state parts nearly cancel can be off by a larger one. A member with unlike atoms of an element gives the sort that its note names. Unless the quantity names an element, that atom can be of another element from one member to the next, as the one that binds comes first. Outside metals each face has its own zero, its vacuum level, so a change of binding energy between faces includes that of their potentials, and spectra wouldn't show it as it stands. Members can differ in their site and coverage, and their own records have the known errors."], "members": [{"member": "pyridine", "note": "1s of C in pyridine (which has no bond to the surface), bonded to H, N and C; its sort is unchecked against measurements", "r²SCAN": 291.31, "HSE06": 291.37, "PBEsol": 291.3}, {"member": "pyrrole", "note": "1s of C in pyrrole (which has no bond to the surface), bonded to H, N and C; its sort is unchecked against measurements", "r²SCAN": 290.36, "HSE06": 290.41, "PBEsol": 290.38}, {"member": "imidazole", "note": "1s of C in imidazole (which has no bond to the surface), bonded to H and 2 N; its sort is unchecked against measurements", "r²SCAN": 291.83, "HSE06": 291.91, "PBEsol": 291.79}, {"member": "triazole", "note": "1s of C in triazole (which has no bond to the surface), bonded to H and 2 N; the mean of 1 at 292.35 and 1 at 292.88 in r²SCAN; its sort is unchecked against measurements", "r²SCAN": 292.61, "HSE06": 292.7, "PBEsol": 292.58}, {"member": "benzotriazole", "note": "1s of C in benzotriazole (which has no bond to the surface), bonded to N and 2 C; the mean of 1 at 291.14 and 1 at 291.55 in r²SCAN; its sort is unchecked against measurements", "r²SCAN": 291.35, "HSE06": 291.41, "PBEsol": 291.39}], "agreement": {"margin": 0.1, "all methods": {"on_each_member's_sign": {"agree": 5, "disagree": 0}, "on_each_pair's_order": {"agree": 9, "disagree": 0, "too_close_to_tell": 1}}, "HSE06 against r²SCAN": {"on_each_member's_sign": {"agree": 5, "disagree": 0}, "on_each_pair's_order": {"agree": 9, "disagree": 0, "too_close_to_tell": 1}, "mean_difference": 0.068, "mean_absolute_difference_as_percent_of_the_mean_size": 0.0, "mean_absolute_difference_in_changes_between_members_as_percent_of_their_mean_size": 2.0}, "PBEsol against r²SCAN": {"on_each_member's_sign": {"agree": 5, "disagree": 0}, "on_each_pair's_order": {"agree": 9, "disagree": 0, "too_close_to_tell": 1}, "mean_difference": -0.004, "mean_absolute_difference_as_percent_of_the_mean_size": 0.0, "mean_absolute_difference_in_changes_between_members_as_percent_of_their_mean_size": 4.2}}}]}